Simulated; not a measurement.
{"formula": "HfPdZn11", "space_group": "C2/m", "property": "relaxed structure and formation energy", "method": {"name": "r²SCAN", "program": "dft", "known_error": "On alloys and other crystals with few anions or none in our tests, it missed measured formation enthalpies by 0.05 eV per atom and volumes by 1.5% on average. Its competing phases and elements may have used any of our builds. Put on one zero, their energies agreed within 0.13 meV per atom in nine of ten, but about one magnetic run in fifty ended in another state."}, "notes": ["A learned potential took the relaxation's first steps, and DFT finished it. No distortion of lower symmetry was looked for, except any that an order of spins or orbitals brings, so the crystal may be unstable against one.", "The values with spin–orbit coupling rest on a further run, with no atom moved. All the others leave it out.", "The hull is built from a list of measured and predicted phases of these elements, in the same method. Most of those were relaxed by a learned potential and then loosely by DFT, which in a few left the potential's cell as it was.", "In our tests the cohesive energies of 22 transition metals missed by 0.4 eV per atom on average, and a compound carries its elements' errors in proportion.", "The states at the Fermi level are averaged over about 0.1 eV.", "A label such as Zn1 counts that element's sites, in the structure's order.", "The formation energy is relative to hcp Hf, fcc Pd (ferromagnetic in r²SCAN, unlike the real metal; the moments lower that metal by about 10 meV per Pd atom) and hcp Zn.", "Our list of phases has no other structure of this formula, so none was compared."], "structure": {"cell": {"a": 5.06, "b": 12.245, "c": 6.626, "beta": 112.21}, "sites": [["Hf", "2a", 0, 0, 0], ["Pd", "2c", 0, 0, 0.5], ["Zn", "2d", 0, 0.5, 0.5], ["Zn", "4e", 0.25, 0.25, 0], ["Zn", "8j", 0.1007, 0.3942, 0.2095], ["Zn", "8j", 0.1687, 0.1748, 0.3502]], "relaxed_in": "r²SCAN", "before_relaxation": {"source": "a calculated one from the Alexandria database", "space_group": "C2/m", "cell": {"a": 5.177, "b": 12.403, "c": 6.674, "beta": 112.21}, "sites": [["Hf", "2a", 0, 0, 0], ["Pd", "2c", 0, 0, 0.5], ["Zn", "2d", 0, 0.5, 0.5], ["Zn", "4e", 0.25, 0.25, 0], ["Zn", "8j", 0.1019, 0.394, 0.2093], ["Zn", "8j", 0.1679, 0.1744, 0.3493]]}}, "values": {"formation_energy_eV_per_atom": -0.191, "energy_above_hull_meV_per_atom": 31, "cohesive_energy_eV_per_atom": 2.24, "band_gap_eV": 0.0, "states_at_fermi_level_per_eV_per_atom": 0.25, "unenhanced_sommerfeld_coefficient_mJ_per_K2_per_mol_of_atoms": 0.58, "density_g_per_cm3": 8.77, "volume_Å3_per_atom": 14.62, "magnetic_order": "none", "formation_energy_with_spin_orbit_eV_per_atom": -0.19, "band_gap_with_spin_orbit_eV": 0.0, "states_at_fermi_level_with_spin_orbit_per_eV_per_atom": 0.25, "dimensions_of_bonding": 3, "is_polar": false, "nearest_neighbours_Å": {"Zn–Zn": 2.52, "Pd–Zn": 2.53, "Hf–Zn": 3.03}, "neighbours": {"Hf": "18 Zn at 3.03 to 3.32 Å and 2 Pd at 3.31 Å", "Pd": "10 Zn (2 at 2.53, 4 at 2.55 and 4 at 2.63 Å) and 2 Hf at 3.31 Å [icosahedron]", "Zn1": "8 Zn (4 at 2.53 and 4 at 2.67 Å), 2 Pd at 2.53 Å and 2 Hf at 3.32 Å [icosahedron]", "Zn2": "10 Zn at 2.52 to 2.67 Å and 2 Hf at 3.31 Å [icosahedron]", "Zn3": "9 Zn at 2.52 to 2.83 Å, 1 Pd at 2.55 Å and 2 Hf at 3.11 and 3.13 Å [distorted icosahedron]", "Zn4": "12 Zn at 2.60 to 3.19 Å, 1 Pd at 2.63 Å and 1 Hf at 3.03 Å"}, "lowest_mixture_of_other_formulas": [{"formula": "Hf5Zn39", "space_group": "C2/m", "share_of_atoms": 0.677, "formation_energy_eV_per_atom": -0.155, "structure_is_by_analogy": true}, {"formula": "PdZn3", "space_group": "I4/mmm", "share_of_atoms": 0.283, "formation_energy_eV_per_atom": -0.376, "structure_is_from": "the Materials Project"}, {"formula": "Pd2Zn11", "space_group": "I-43m", "share_of_atoms": 0.04, "formation_energy_eV_per_atom": -0.261, "structure_is_by_analogy": true}], "energy_above_that_mixture_meV_per_atom": 31}, "notes_on_the_results": {"notes": ["No lower state came from starting with parallel or opposed spins."]}, "run_times": {"relaxation_and_ground_state": ["The learned potential PET-MAD, first guess at the structure, which DFT may not use (13 atoms): 10 s on 4 vCPUs (Intel Xeon).", "r²SCAN single point, 2 runs (13 atoms): 21 s (192 k-points, light settings) and 23 s (48 k-points, spin-polarised) on 4 vCPUs.", "r²SCAN single point, 8 runs: from 13 s (13 atoms, 192 k-points, spin-polarised, light settings) to 37 s (26 atoms, 96 k-points, spin-polarised, light settings) on 16 vCPUs (AMD EPYC), summing to 3.1 min.", "r²SCAN relaxation, 2 runs (13 atoms): 17 s (240 k-points, 5 steps) and 24 s (480 k-points, 4 steps) on 16 vCPUs (AMD EPYC).", "r²SCAN single point with band energies (13 atoms, 240 k-points, bands at 338 k-points): 22 s on 16 vCPUs (AMD EPYC).", "r²SCAN single point with density of states (13 atoms, 108 k-points, 864-point k-mesh for the density of states): 21 s on 16 vCPUs (AMD EPYC).", "r²SCAN+SOC single point with density of states (13 atoms, 108 k-points, 864-point k-mesh for the density of states): 66 s on 16 vCPUs (AMD EPYC).", "Together these used 93 vCPU-minutes."]}}